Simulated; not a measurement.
{"formula": "Ni4InSb", "space_group": "Cmcm", "property": "optical response and colour of a metal", "method": {"name": "r²SCAN", "program": "dft", "known_error": "In our tests on 21 metals, its reflectance near 633 nm missed the measured one by 4 percentage points in the median, but by 19 to 28 in copper, TiN and AuAl₂, and in an earlier test by 38 in VN."}, "notes": ["The spectrum is that of independent particles, without local fields or spin–orbit coupling. The free electrons' damping isn't calculated, but taken as 0.1 eV. The transitions between bands are smeared by 0.1 eV, and their lifetimes, which would smooth peaks and dips, are left out.", "A reflectance is a flat surface's at normal incidence, and the colour is that of its mirror reflection in daylight. They and ε are means over polarisations. The film is free-standing and has that mean ε, and the sunlight is AM1.5G. The sphere is far smaller than the wavelength, and a value for a range is a mean over photon energy.", "The lowest plasmon is taken as the first energy at which ε₁ rises through zero with an ε₂ under 2, or under 5 if that zero is sharp. The strongest peak of energy loss can lie far higher. Over 8 eV ε₁ often grazes zero, so the plasmon can be many eV wide, and another zero could have counted. Its energy hasn't been tested against measurement."], "structure": {"cell": {"a": 3.739, "b": 17.557, "c": 5.131}, "sites": [["Ni", "4a", 0, 0, 0], ["Ni", "4c", 0, 0.4298, 0.25], ["Ni", "8f", 0, 0.1418, 0.5144], ["In", "4c", 0, 0.2706, 0.25], ["Sb", "4c", 0, 0.5806, 0.25]], "relaxed_in": "r²SCAN", "starting_structure": "a calculated one from the Alexandria database"}, "values": {"unscreened_plasma_energy_of_free_electrons_eV": 3.25, "least_unscreened_plasma_energy_over_polarisations_eV": 2.67, "polarisation_of_plasmon_and_onset": "along b", "lowest_plasmon_eV": 15.7, "interband_onset_eV": null, "reflectance_percent": {"450 nm": 48, "550 nm": 56, "633 nm": 62, "650 nm": 63}, "permittivity_at_633_nm": {"ε1": -7.9, "ε2": 19}, "interband_ε2": {"0.5 eV": 59, "0.75 eV": 63, "1 eV": 64, "1.25 eV": 40, "1.5 eV": 33, "2 eV": 18, "3 eV": 10, "5 eV": 9.3}, "plasmonic_quality_−ε1/ε2_at_633_nm": 0.42, "colour_CIELAB": {"L*": 80, "a*": 1, "b*": 9, "C*": 9}, "sunlight_absorbed_by_an_opaque_piece_percent": 38, "daylight_through_a_10_nm_film_percent": 28, "width_of_hyperbolic_range_eV": 0.0, "absorption_of_a_small_sphere_in_water_um2_per_um3": {"400 to 700 nm": 19, "700 to 1350 nm": 3.9}, "mean_interband_ε2_from_800_to_2500_nm": 53}, "ground_state": {"method": "r²SCAN", "program": "dft", "energy_above_hull_meV_per_atom": 27, "magnetic_order": "none"}, "notes_on_the_results": {"notes": ["The free electrons' plasma energy is 3.25 eV (3.4 along a, 3.6 along b and 2.7 along c). The plasmon is given for light polarised along b, where the crystal conducts best. That polarisation's ε₁ first rises through zero at 0.61 eV, but with an ε₂ of 51 that is too damped to count as a plasmon. The lowest zero that is sharp, or has little loss, is the plasmon at 15.70 eV.", "For light polarised along b, the ε₂ of the transitions between bands is already over 1 at 0.3 eV, the lowest energy that is looked at, so no onset is given. A clear window, in which it stays under 1 just above the plasmon, is looked for only where the plasmon lies under 5 eV.", "At 633 nm, depending on the polarisation, it reflects 63% along a, 64% along b and 58% along c, a contrast of 6 points.", "The absorption of a small sphere of it in water has no strong, clear peak between 0.5 and 5 eV, but rises to 56 μm² per μm³ by 5 eV. The sphere's plasmon needs ε₁ near −3.5 and a small ε₂.", "From 3.88 eV to 4.73 eV, ε₁ is negative for one polarisation and positive for another, and that is the widest of several such stretches. But to count as hyperbolic it has to be larger in size than ε₂ in both, and no such range is 0.05 eV wide. Within that stretch it comes nearest at 4.53 eV, where ε is −1.7 + 9.9i along a, −0.74 + 12i along b and 1.8 + 11i along c."]}, "run_times": {"this_property": ["r²SCAN single point with independent-particle optics (12 atoms, 400 k-points, 195 bands, k·p interpolation between the k-points): 3.4 min on 4 vCPUs (AMD EPYC)."]}}